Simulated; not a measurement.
{"formula": "Ba7Tl3O2", "space_group": "Cmmm", "property": "electric field gradients and quadrupole couplings", "method": {"name": "r²SCAN", "program": "dft", "known_error": "In our tests on 74 crystals, none a known magnet or with a U, 83 quadrupole couplings lay typically 10% from the measured ones, but small ones can be far off, and in four salts with nearly degenerate d orbitals Fe's Mössbauer splittings were mostly 1.6 to 3 times too large."}, "notes": ["The gradients are for atoms at rest. Vzz is the tensor's principal value of largest size. A coupling is the size of eQVzz/h, for the isotope's tabulated quadrupole moment Q (Stone, IAEA, INDC(NDS)-0833, 2021). A site's number counts its element's sites in the structure's order.", "Spin–orbit coupling is left out, which can move the gradients at and beside Tl. In our tests it moved some heavy elements' by next to nothing, and Bi's in Bi₂Se₃ by over half.", "We haven't compared a gradient at Tl1 and Tl2 with measurement, so the known error doesn't cover it.", "The gradients are those of the magnetic state, whose order, uneven filling of the orbitals or slight distortion can give a site a gradient or an asymmetry that the structure's symmetry forbids. Where it makes a site's atoms differ, the largest is given. An NQR line leaves out the hyperfine field of that order, which would split it."], "caution": "The crystal's structure or ground state is in some doubt; see the notes after the results.", "values": {"sites": {"Ba1": {"Vzz_1e21_V_per_m2": -12.5, "asymmetry": 0.63, "isotope": "137Ba", "quadrupole_coupling_size_MHz": 71.3, "highest_NQR_line_MHz": 37.9}, "Ba2": {"Vzz_1e21_V_per_m2": 8.92, "asymmetry": 0.43, "isotope": "137Ba", "quadrupole_coupling_size_MHz": 50.9, "highest_NQR_line_MHz": 26.2}, "Ba3": {"Vzz_1e21_V_per_m2": -12.9, "asymmetry": 0.04, "isotope": "137Ba", "quadrupole_coupling_size_MHz": 73.5, "highest_NQR_line_MHz": 36.8}, "Ba4": {"Vzz_1e21_V_per_m2": -13.8, "asymmetry": 0.09, "isotope": "137Ba", "quadrupole_coupling_size_MHz": 78.9, "highest_NQR_line_MHz": 39.5}, "Tl1": {"Vzz_1e21_V_per_m2": -5.25, "asymmetry": 0.2}, "Tl2": {"Vzz_1e21_V_per_m2": -31.4, "asymmetry": 0.04}, "O": {"Vzz_1e21_V_per_m2": -0.43, "asymmetry": 0.57, "Vzz_axis": "along a (towards a neighbouring Ba)", "isotope": "17O", "quadrupole_coupling_size_MHz": 0.267, "highest_NQR_line_MHz": 0.076}}}, "structure": {"cell": {"a": 5.451, "b": 26.511, "c": 5.533}, "sites": [["Ba", "2a", 0, 0, 0], ["Ba", "4i", 0, 0.2052, 0], ["Ba", "4i", 0, 0.401, 0], ["Ba", "4j", 0, 0.1062, 0.5], ["Tl", "2c", 0.5, 0, 0.5], ["Tl", "4j", 0, 0.2953, 0.5], ["O", "4i", 0, 0.1041, 0]], "relaxed_in": "r²SCAN", "starting_structure": "a calculated one from the Alexandria database"}, "ground_state": {"method": "r²SCAN", "program": "dft", "energy_above_hull_meV_per_atom": 11, "magnetic_order": "ferromagnetic"}, "notes_on_the_results": {"notes": ["By Löwdin's projections, O's p orbital along the axis of Vzz holds 1.67 electrons, and the two across it 1.66 each on average. These counts move charge from anions to cations, so they compare only between sites with like neighbours, and to about 0.03 electron. In our tests an imbalance of under 0.2 electron followed the gradient poorly.", "At Ba1, Ba2, Ba3, Ba4, Tl1 and Tl2, a coarser mesh of k-points may change the gradient by up to a quarter, or by 0.04 × 10²¹ V/m² where it is small.", "The remaining notes are on the crystal's structure and ground state.", "DFT often gives a metal weak moments that the real one lacks, so this one's may not be real.", "The moments vanish in a run with spin–orbit coupling, so the magnetic order that is given may exist only without it."]}, "run_times": {"this_property": ["r²SCAN single point with electric field gradients, 2 runs (12 atoms, spin-polarised): 28 s (270 k-points) and 30 s (480 k-points) on 16 vCPUs (AMD EPYC).", "r²SCAN single point (12 atoms, 270 k-points, spin-polarised): 32 s on 16 vCPUs (AMD EPYC).", "Together these used 24 vCPU-minutes."]}}